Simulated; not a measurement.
{"formula": "Ag2NiGaF7", "space_group": "Imma", "property": "surface energy and band edges", "of": {"face": "(1 1 0)", "terminations": ["half a plane of F, with F at 0.31 Å and F at 0.94 Å beneath it as cut", "half a plane of F, with F at 0.32 Å and F at 0.94 Å beneath it as cut"]}, "method": {"name": "r²SCAN+U (U = 2.4 eV on Ni) on a slab, with HSE06 for the band edges that are marked so", "program": "dft", "known_error": "Magnets with a gap are untested, and on ten faces of other crystals ionisation energies were on average 0.8 eV too low in r²SCAN and 0.4 eV off in HSE06, and up to 1.7 and 1.1 too low. No slab in those tests had a U."}, "notes": ["The slab was started in the crystal's magnetic order, and no other was tried at the face.", "The band edges are the crystal's own, and leave out the face's states in the gap, which either side may hold.", "The moments are sizes, for each element's outermost atoms, however deep those lie. Each is within a sphere whose radius is about 0.4 of its atom's shortest bond, so a change in that bond at the face changes the value by that alone.", "The cut leaves half of one plane on each side, and a face that ends in a whole plane can have very different values.", "The cut breaks 8.3 Ag–F (2.45 to 2.60 Å), 4.1 Ga–F (1.88 Å) and 2.1 Ni–F (1.98 Å) bonds per nm², besides 2.1 Ag–F (2.79 Å) contacts, for the two new faces together.", "The slab's two sides differ, so its energy and stress are their means, and any pair of numbers is in the order of the terminations.", "With a U, the d or f electrons at a face may have several states, and no other was sought.", "The slab is bare and stoichiometric. A learned potential (PET-OMat) chose its cut and starting positions, from which r²SCAN+U relaxed it, with its middle held. A reconstruction may have been missed.", "The remaining notes are on the crystal's structure and ground state.", "In our tests on five chlorides and bromides, the gap in r²SCAN with a U was up to 1.5 eV too narrow. We have tested no fluoride, whose gap may be several eV too narrow.", "r²SCAN+U can choose the wrong magnetic order, or give one to a crystal that really has none."], "caution": "Some of these results are doubtful; see the notes after them.", "structure": {"cell": {"a": 7.264, "b": 10.22, "c": 7.688}, "sites": [["Ag", "4a", 0, 0, 0], ["Ag", "4c", 0.25, 0.25, 0.25], ["Ni", "4d", 0.25, 0.25, 0.75], ["Ga", "4b", 0, 0, 0.5], ["F", "4e", 0, 0.25, 0.8532], ["F", "8h", 0, 0.0906, 0.2832], ["F", "16j", 0.1892, 0.114, 0.5715]], "relaxed_in": "r²SCAN+U (U = 2.4 eV on Ni)", "starting_structure": "a calculated one from the Materials Cloud three-dimensional crystals database, as copied in the data set Massive Atomic Diversity", "slab": {"atoms": 132, "thickness_A": 17.8, "surface_cell": {"a": 7.35, "b": 13.13, "gamma": 93.0}}}, "values": {"mean_surface_energy_J_per_m2": 0.66, "ionisation_energy_eV": [6.96, 6.85], "electron_affinity_eV": [4.89, 4.77], "ionisation_energy_hse06_eV": [8.07, 7.94], "electron_affinity_hse06_eV": [4.43, 4.3], "filled_surface_states_above_valence_top_eV": 0.43, "mean_tensile_surface_stress_averaged_over_directions_N_per_m": 0.9, "outer_atoms_move_out_from_slab_middle_A": [{"F": -0.12}, {"F": -0.14}], "moment_within_spheres_of_topmost_atoms_μB": [{"Ni": 1.73}, {"Ni": 1.73}], "their_moment_within_spheres_in_the_crystal_μB": [{"Ni": 1.75}, {"Ni": 1.75}]}, "ground_state": {"method": "r²SCAN+U", "program": "dft", "energy_above_hull_meV_per_atom": 2, "magnetic_order": "antiferromagnetic"}, "notes_on_the_results": {"notes": ["Relaxing moves F atoms by up to 1.1 Å, so the values are of a face that has rearranged, and may no longer end as it was cut."]}, "run_times": {"this_property": ["The learned potential PET-OMat, first guess at the structure, which DFT may not use (22 atoms): 10 s on 4 vCPUs (Intel Xeon).", "The learned potential PET-OMat, screening and relaxations of candidate slabs, 5 runs: from 2.3 min (at most 96 atoms, 1 face) to 6.9 min (at most 96 atoms, 11 faces) on 16 vCPUs, summing to 20 min.", "r²SCAN+U single point, 31 runs (spin-polarised): from 13 s (22 atoms, 45 k-points) to 10 min (66 atoms, 64 k-points, cell with vacuum) on 16 vCPUs, summing to 75 min.", "r²SCAN+U single point (22 atoms, 36 k-points, spin-polarised): 28 s on 4 vCPUs (AMD EPYC).", "r²SCAN+U relaxation in a fixed cell, 8 runs (spin-polarised, cell with vacuum): from 69 s (44 atoms, 9 k-points, 6 steps) to 7.8 min (132 atoms, 6 k-points, 6 steps) on 16 vCPUs (AMD EPYC), summing to 26 min.", "r²SCAN+U single point with band energies, 4 runs (spin-polarised, cell with vacuum): from 2.6 min (66 atoms, 9 k-points, bands at 20 k-points) to 9.4 min (132 atoms, 6 k-points, bands at 17 k-points) on 16 vCPUs, summing to 21 min.", "r²SCAN+U single point with band energies (22 atoms, 3×3×3 k-mesh, bands at 1 k-point, spin-polarised): 19 s on 4 vCPUs (AMD EPYC).", "HSE06 single point with band energies (22 atoms, 3×3×3 k-mesh, bands at 2 k-points, spin-polarised): 59 s on 16 vCPUs (AMD EPYC).", "HSE06 single point, 4 runs (spin-polarised, cell with vacuum): from 1.9 min (44 atoms, 4 k-points) to 12 min (66 atoms, 6 k-points) on 16 vCPUs (AMD EPYC), summing to 20 min.", "Together these used 43 vCPU-hours.", "These runs were for 7 cuts of its faces together."]}}